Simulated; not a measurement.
{"formula": "Ba7Sn3O2", "space_group": "Cmmm", "property": "electric field gradients and quadrupole couplings", "method": {"name": "r²SCAN", "program": "dft", "known_error": "In our tests on 74 crystals, none a known magnet or with a U, 83 quadrupole couplings lay typically 10% from the measured ones, but small ones can be far off, and in four salts with nearly degenerate d orbitals Fe's Mössbauer splittings were mostly 1.6 to 3 times too large."}, "notes": ["The gradients are for atoms at rest. Vzz is the tensor's principal value of largest size. A coupling is the size of eQVzz/h, for the isotope's tabulated quadrupole moment Q (Stone, IAEA, INDC(NDS)-0833, 2021). A site's number counts its element's sites in the structure's order.", "Spin–orbit coupling is left out, which can move the gradients at and beside Sn. In our tests it moved some heavy elements' by next to nothing, and Bi's in Bi₂Se₃ by over half.", "The gradients are those of the magnetic state, whose order, uneven filling of the orbitals or slight distortion can give a site a gradient or an asymmetry that the structure's symmetry forbids. Where it makes a site's atoms differ, the largest is given. An NQR line leaves out the hyperfine field of that order, which would split it."], "caution": "The crystal's structure or ground state is in some doubt; see the notes after the results.", "values": {"sites": {"Ba1": {"Vzz_1e21_V_per_m2": -9.07, "asymmetry": 0.4, "isotope": "137Ba", "quadrupole_coupling_size_MHz": 51.8, "highest_NQR_line_MHz": 26.6}, "Ba2": {"Vzz_1e21_V_per_m2": 5.73, "asymmetry": 0.4, "isotope": "137Ba", "quadrupole_coupling_size_MHz": 32.7, "highest_NQR_line_MHz": 16.8}, "Ba3": {"Vzz_1e21_V_per_m2": -8.46, "asymmetry": 0.35, "isotope": "137Ba", "quadrupole_coupling_size_MHz": 48.3, "highest_NQR_line_MHz": 24.6}, "Ba4": {"Vzz_1e21_V_per_m2": -18.2, "asymmetry": 0.15, "isotope": "137Ba", "quadrupole_coupling_size_MHz": 104, "highest_NQR_line_MHz": 52.0}, "Sn1": {"Vzz_1e21_V_per_m2": -3.54, "asymmetry": 0.44}, "Sn2": {"Vzz_1e21_V_per_m2": -16.2, "asymmetry": 0.73}, "O": {"Vzz_1e21_V_per_m2": -1.81, "asymmetry": 0.53, "Vzz_axis": "along c (towards a neighbouring Ba)", "isotope": "17O", "quadrupole_coupling_size_MHz": 1.12, "highest_NQR_line_MHz": 0.319}}}, "structure": {"cell": {"a": 5.536, "b": 27.269, "c": 5.331}, "sites": [["Ba", "2a", 0, 0, 0], ["Ba", "4i", 0, 0.204, 0], ["Ba", "4i", 0, 0.3989, 0], ["Ba", "4j", 0, 0.0998, 0.5], ["Sn", "2c", 0.5, 0, 0.5], ["Sn", "4j", 0, 0.3065, 0.5], ["O", "4i", 0, 0.1015, 0]], "relaxed_in": "r²SCAN", "starting_structure": "a calculated one from the Alexandria database"}, "ground_state": {"method": "r²SCAN", "program": "dft", "energy_above_hull_meV_per_atom": 88, "magnetic_order": "antiferromagnetic"}, "notes_on_the_results": {"notes": ["By Löwdin's projections, O's p orbital along the axis of Vzz holds 1.68 electrons, and the two across it 1.65 each on average. These counts move charge from anions to cations, so they compare only between sites with like neighbours, and to about 0.03 electron. In our tests an imbalance of under 0.2 electron followed the gradient poorly.", "At Ba1, Ba2, Ba3, Ba4, Sn1 and Sn2, a coarser mesh of k-points may change the gradient by up to a quarter, or by 0.04 × 10²¹ V/m² where it is small.", "The remaining notes are on the crystal's structure and ground state.", "DFT often gives a metal weak moments that the real one lacks, so this one's may not be real."]}, "run_times": {"this_property": ["r²SCAN single point with electric field gradients, 2 runs (24 atoms, spin-polarised): 61 s (135 k-points) and 1.8 min (240 k-points) on 16 vCPUs (AMD EPYC).", "r²SCAN single point (24 atoms, 135 k-points, spin-polarised): 81 s on 16 vCPUs (AMD EPYC).", "Together these used 67 vCPU-minutes."]}}